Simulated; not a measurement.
{"formula": "BaBiO(BO3)", "space_group": "C2/m", "property": "dielectric response", "method": {"name": "r²SCAN perturbation theory, at 0 K", "program": "dft", "known_error": "In our tests of r²SCAN on salts of Pb or Bi, without spin–orbit coupling, the static permittivity was typically 17% from the measured one and up to 68% (12 crystals), and no electronic permittivity under 10 was compared with a measurement."}, "notes": ["The indices and the reflectance, at normal incidence, hold well below the gap and above the vibrations, and the polarisability is by Clausius and Mossotti's relation. A single permittivity is a mean over directions, and the single index and the reflectance follow from the mean electronic permittivity. The principal indices are listed lowest first, and the birefringence is their spread.", "Tensors have x along a and y in the plane of a and b, and a Born tensor is that of the atom at its site's listed position, with a row for each direction of the field. An element's sites are numbered in the structure's order.", "The listed frequencies are harmonic, at Γ and transverse, with each degenerate set given once. Stability away from Γ wasn't calculated.", "The remaining notes are on the crystal's structure and ground state.", "With spin–orbit coupling a gap in r²SCAN is usually too narrow, so it needn't be nearer the real one than the gap without."], "caution": "Some of these results are doubtful; see the notes after them.", "values": {"static_permittivity": 16.7, "electronic_permittivity": 3.81, "ionic_permittivity": 12.9, "refractive_index": 1.95, "principal_refractive_indices": [1.85, 1.934, 2.068], "birefringence": 0.218, "reflectance_below_the_gap": 0.104, "electronic_polarisability_Å3_per_formula_unit": 12.7, "static_permittivity_tensor": [[10.3, 0, -1.9], [0, 29.4, 0], [-1.9, 0, 10.6]], "electronic_permittivity_tensor": [[3.43, 0, -0.06], [0, 4.28, 0], [-0.06, 0, 3.73]], "born_charges_e": [{"site": "Ba", "mean": 2.78, "tensor": [[3.05, 0, -0.01], [0, 2.56, 0], [-0.03, 0, 2.72]]}, {"site": "Bi", "mean": 3.43, "tensor": [[2.39, 0, -0.12], [0, 4.75, 0], [0, 0, 3.15]]}, {"site": "B", "mean": 1.8, "tensor": [[1.1, 0, -0.54], [0, 3.27, 0], [-0.47, 0, 1.03]]}, {"site": "O1", "mean": -2.04, "tensor": [[-1.53, 0, 0.33], [0, -3.18, 0], [0.29, 0, -1.41]]}, {"site": "O2", "mean": -2.02, "tensor": [[-1.93, 0, -0.11], [0, -1.73, 0], [-0.58, 0, -2.4]]}, {"site": "O3", "mean": -1.98, "tensor": [[-1.54, 0.06, 0.22], [0.13, -2.84, -0.09], [0.4, -0.21, -1.55]]}], "infrared_active_frequencies_cm-1": [80, 86, 121, 129, 135, 187, 202, 235, 265, 266, 343, 585, 586, 629, 710, 920, 1269, 1283], "permittivity_that_each_adds": [0.05, 0.13, 1.82, 7.41, 1.05, 0.39, 0.4, 0.72, 0.11, 0.04, 0.23, 0.08, 0.21, 0.04, 0.03, 0.0, 0.05, 0.15], "other_optical_frequencies_cm-1": [47, 63, 78, 82, 84, 119, 132, 142, 192, 193, 235, 274, 277, 348, 584, 584, 637, 734, 924, 1273, 1285], "highest_polar_longitudinal_frequency_cm-1": 1355}, "structure": {"cell": {"a": 13.175, "b": 5.163, "c": 6.571, "beta": 101.15}, "sites": [["Ba", "4i", 0.1755, 0, 0.2105], ["Bi", "4i", 0.4503, 0, 0.2396], ["B", "4i", 0.11, 0, 0.669], ["O", "4i", 0.0432, 0, 0.8062], ["O", "4i", 0.3431, 0, 0.9738], ["O", "8j", 0.1418, 0.2318, 0.5991]], "relaxed_in": "r²SCAN", "starting_structure": "a calculated one from the Open Quantum Materials Database"}, "ground_state": {"method": "r²SCAN", "program": "dft", "energy_above_hull_meV_per_atom": 16, "magnetic_order": "none"}, "notes_on_the_results": {"notes": ["The k-mesh may be coarse for the vibrations. It wasn't refined further, since a small error in their forces would change the static permittivity by under 4%.", "Of the 12.9 that the ions add to the mean permittivity, 7.41 comes from the vibration at 129 cm⁻¹ (kinetic energy 80% O), 1.82 from that at 121 cm⁻¹ (43% Ba, 40% O and 16% Bi) and 1.05 from that at 135 cm⁻¹ (51% O and 35% Ba). The lowest vibration that adds 0.1 or more is at 86 cm⁻¹ (55% Ba and 39% Bi), and adds 0.13. The polar vibrations' mean frequency, weighted by what each adds and taken over inverse squares, is 137 cm⁻¹.", "The lowest optical vibration's kinetic energy is 90% Bi, and the highest one's 77% B and 23% O.", "The structure's symmetry forbids piezoelectricity.", "The remaining notes are on the crystal's structure and ground state.", "The crystal lies 16 meV per atom above another structure of this formula, one from the Materials Project in space group Pnma.", "Without spin–orbit coupling, a wide gap in r²SCAN of an oxide of Bi is typically within about 10% of the measured edge of absorption."]}, "run_times": {"this_property": ["r²SCAN DFPT Γ-point phonons, permittivity and Born charges with their ground state (14 atoms, 48 k-points, further k-points of its own for the field's response): 38 s on 16 vCPUs (Intel Xeon)."]}}